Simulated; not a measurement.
{"material": "amorphous Zr₅₉Ti₃₁Ta₁₀ oxide", "family": "amorphous high-κ oxides", "design": {"base": "Zr", "second": "Ti", "second_percent": 31, "third": "Ta", "third_percent": 10, "fourth": null, "fourth_percent": 0, "nitrogen": 0}, "nominal_atomic_percent": {"O": 67.21, "Ta": 3.28, "Ti": 10.16, "Zr": 19.34}, "method": "One cell of this glass, which learned potentials quenched from the melt and DFT then relaxed. One cell's values scatter about the glass's. Springs kept the hot anions from pairing. So fast a quench leaves more disorder than a real glass has, and the composition may really crystallise or unmix. VASP then calculated the cells in r²SCAN+rVV10 at one k-point, without spin. A cell counts as relaxed if no force is over 0.15 eV/Å. A learned potential proposes how the ions follow a strain or a field, and directions in which it slides are pinned. That can leave one cell's modulus a fifth too high. The moduli are Voigt's averages, an upper bound. Neighbours are counted within 1.32 times the cation's usual distance to its three nearest anions, and their means are over the cations. The mean bond length averages each kind of bond's median. The formation energy is from the elements' crystals and molecules, whose runs had their own cutoff and k-meshes, with no correction. The electrons' responses are plain r²SCAN's. The spectrum is of independent electrons on a finer mesh, with the empty bands raised by HSE06's shift. Tauc's line is fitted where α is 30,000 to 200,000 per cm, and no gap is given where it ends well below the cells' lowest transitions. The index is at 633 nm, from ε∞ in a finite field, with that spectrum's dispersion.", "check_against_measurements": {"summary": "Against measurements on dense films and bulk glasses of oxides and oxynitrides, this method's mean error, and its root-mean-square error in a change, were: density 1% low and 5% (45 cases); Young's modulus 18% low and 21% (29 cases); index 1% high and 3% (34 cases); dielectric constant κ 3% low and 37% (76 cases); Tauc gap 13% low and 23% (31 cases, and 1 with no value). Over amorphous materials of all sorts, they were 1% high and 2% for 50 bond lengths, and 1% high and 13% for 53 coordination numbers. No formation energy or thermal conductivity was compared.", "properties": {"density": {"bar": "met", "least_change_taken_as_resolved": "12%"}, "Young's modulus": {"bar": "missed, with an error in a change of 21% (23% among films), against a bar of 11% and 64% for predicting no change", "least_change_taken_as_resolved": "26%"}, "refractive index": {"bar": "missed, with an error in a change of 4.1% among films, against a bar of 3.5% and 19% for predicting no change", "least_change_taken_as_resolved": "7%"}, "dielectric constant κ": {"bar": "missed, with an error in a change of 37% (45% among films), against a bar of 15% and 90% for predicting no change", "least_change_taken_as_resolved": "57%"}, "Tauc gap": {"bar": "missed, with an error in a change of 23%, against a bar of 9% and 39% for predicting no change", "least_change_taken_as_resolved": "26%"}, "mean bond length": {"bar": "missed, with an error in a change of 2.7% among films, against a bar of 2% and 22% for predicting no change", "least_change_taken_as_resolved": "4%"}, "mean coordination number": {"bar": "missed, with an error in a change of 13% (15% among films), against a bar of 10% and 69% for predicting no change", "least_change_taken_as_resolved": "17%"}}}, "known_limit": "In the comparison with measurements, five of nine films with much La or Zr had a calculated κ of 1.6 to 1.8 times the measured one, though two of LaLuO₃ had a third too little. So a rise in κ that comes from adding either may not be real.", "atoms_in_the_cell": {"O": 67, "Ta": 2, "Ti": 11, "Zr": 20}, "density_g_per_cm3": 5.185, "youngs_modulus_gpa": 154.349, "mean_coordination": 6.152, "mean_bond_length_angstrom": 2.069, "formation_energy_ev_per_atom": -3.515, "bulk_modulus_gpa": 130.066, "shear_modulus_gpa": 59.264, "failures": [], "structure_from_the_learned_potential": {"cubic_cell_side_angstrom": 10.659, "positions_angstrom": {"O": [[8.458, 7.87, 4.045], [7.061, 6.045, 9.271], [2.065, 7.529, 8.814], [6.69, 0.043, 7.587], [6.855, 4.14, 0.856], [9.396, 6.9, 10.535], [3.344, 8.362, 0.576], [9.061, 8.522, 1.828], [10.48, 2.446, 9.896], [4.474, 2.582, 7.164], [3.554, 6.385, 4.494], [8.258, 0.008, 3.689], [6.209, 9.098, 4.447], [10.627, 8.117, 4.947], [0.918, 6.407, 2.984], [0.4, 5.395, 8.961], [10.321, 6.961, 7.187], [1.266, 6.315, 0.402], [1.514, 10.18, 8.034], [7.255, 6.45, 1.624], [9.182, 0.287, 0.083], [4.759, 7.928, 6.653], [9.979, 2.86, 4.112], [3.71, 8.832, 3.96], [0.127, 10.619, 5.25], [9.009, 4.282, 9.892], [2.141, 2.226, 8.485], [1.103, 2.898, 1.516], [4.402, 5.998, 1.293], [4.405, 5.249, 8.915], [10.036, 1.163, 7.724], [5.653, 0.925, 4.916], [6.885, 8.666, 10.191], [8.716, 9.079, 6.312], [0.281, 0.312, 2.353], [1.175, 5.674, 5.378], [3.288, 0.935, 3.709], [0.504, 8.6, 0.252], [7.333, 6.638, 6.482], [2.043, 8.451, 6.246], [5.985, 0.366, 10.439], [6.062, 6.609, 3.762], [9.055, 5.455, 4.959], [7.635, 3.89, 6.996], [3.954, 0.045, 6.784], [2.461, 4.338, 10.235], [6.312, 1.371, 2.37], [4.661, 7.787, 9.219], [1.118, 8.706, 2.724], [4.027, 10.234, 9.283], [9.927, 5.183, 1.736], [8.886, 2.31, 1.799], [6.942, 3.898, 3.961], [4.164, 3.217, 4.483], [4.539, 3.321, 1.799], [2.416, 4.633, 7.326], [5.94, 9.052, 1.895], [1.993, 2.138, 5.752], [5.271, 5.196, 6.203], [8.375, 1.578, 5.636], [1.34, 0.559, 0.014], [3.932, 10.626, 1.412], [7.065, 2.28, 9.26], [1.941, 4.06, 3.729], [4.505, 2.51, 9.838], [10.314, 3.681, 6.961], [9.939, 8.817, 8.739]], "Ta": [[5.129, 9.296, 0.041], [3.828, 1.561, 5.631]], "Ti": [[0.032, 7.189, 1.531], [10.28, 1.416, 1.036], [8.941, 7.178, 5.751], [7.188, 7.879, 2.769], [0.601, 5.196, 7.136], [0.307, 7.285, 9.314], [3.361, 3.598, 8.839], [0.93, 1.074, 8.948], [4.928, 7.749, 4.809], [7.965, 5.563, 0.007], [7.104, 4.829, 5.639]], "Zr": [[0.381, 4.298, 0.147], [10.6, 4.763, 3.694], [9.922, 9.577, 3.58], [2.876, 2.684, 2.683], [5.677, 6.439, 7.884], [2.007, 9.798, 1.221], [7.339, 10.484, 5.769], [5.755, 5.041, 2.319], [6.023, 2.283, 0.548], [7.951, 2.081, 3.561], [3.284, 8.953, 7.828], [3.163, 4.664, 5.431], [5.253, 1.039, 8.454], [5.071, 10.512, 3.18], [3.319, 6.393, 10.356], [10.573, 1.893, 5.803], [0.141, 9.222, 6.819], [8.813, 9.069, 10.436], [1.904, 7.633, 4.357], [8.753, 2.823, 8.46]]}}, "structure_relaxed_by_dft": {"cubic_cell_side_angstrom": 10.662, "positions_angstrom": {"O": [[8.459, 7.876, 4.053], [7.053, 6.032, 9.297], [2.067, 7.534, 8.825], [6.681, 0.036, 7.596], [6.874, 4.144, 0.874], [9.408, 6.912, 10.534], [3.35, 8.367, 0.576], [9.062, 8.532, 1.826], [10.489, 2.448, 9.911], [4.471, 2.59, 7.159], [3.561, 6.382, 4.482], [8.253, 0.004, 3.698], [6.218, 9.093, 4.439], [10.627, 8.11, 4.948], [0.935, 6.398, 2.978], [0.399, 5.399, 8.957], [10.333, 6.971, 7.196], [1.262, 6.323, 0.401], [1.518, 10.187, 8.036], [7.245, 6.466, 1.62], [9.211, 0.293, 0.048], [4.765, 7.928, 6.65], [9.972, 2.854, 4.112], [3.714, 8.826, 3.95], [0.117, 10.624, 5.249], [9.016, 4.291, 9.888], [2.15, 2.223, 8.491], [1.085, 2.92, 1.538], [4.408, 5.992, 1.289], [4.394, 5.26, 8.901], [10.037, 1.164, 7.738], [5.64, 0.909, 4.922], [6.889, 8.678, 10.178], [8.723, 9.082, 6.311], [0.28, 0.306, 2.348], [1.182, 5.682, 5.383], [3.289, 0.935, 3.706], [0.505, 8.609, 0.253], [7.346, 6.634, 6.489], [2.044, 8.454, 6.245], [5.974, 0.376, 10.443], [6.08, 6.614, 3.763], [9.079, 5.459, 4.961], [7.638, 3.893, 7.0], [3.941, 0.044, 6.791], [2.46, 4.345, 10.239], [6.313, 1.359, 2.371], [4.668, 7.791, 9.226], [1.106, 8.7, 2.726], [4.025, 10.238, 9.283], [9.919, 5.197, 1.728], [8.874, 2.303, 1.788], [6.943, 3.899, 3.969], [4.159, 3.211, 4.479], [4.547, 3.317, 1.808], [2.403, 4.63, 7.331], [5.932, 9.047, 1.889], [1.979, 2.123, 5.741], [5.271, 5.21, 6.201], [8.364, 1.577, 5.64], [1.364, 0.571, 0.019], [3.926, 10.629, 1.414], [7.06, 2.283, 9.265], [1.945, 4.061, 3.746], [4.51, 2.528, 9.843], [10.319, 3.673, 6.977], [9.951, 8.825, 8.741]], "Ta": [[5.131, 9.298, 0.025], [3.819, 1.553, 5.636]], "Ti": [[0.044, 7.194, 1.534], [10.275, 1.421, 1.038], [8.958, 7.172, 5.748], [7.202, 7.896, 2.767], [0.601, 5.196, 7.13], [0.307, 7.282, 9.306], [3.37, 3.611, 8.848], [0.943, 1.07, 8.956], [4.935, 7.742, 4.808], [7.975, 5.564, 0.029], [7.101, 4.831, 5.646]], "Zr": [[0.38, 4.302, 0.137], [10.617, 4.747, 3.671], [9.923, 9.58, 3.589], [2.877, 2.68, 2.681], [5.691, 6.446, 7.898], [2.004, 9.805, 1.232], [7.333, 10.476, 5.778], [5.761, 5.046, 2.334], [6.034, 2.29, 0.551], [7.941, 2.079, 3.565], [3.285, 8.956, 7.825], [3.174, 4.665, 5.44], [5.253, 1.05, 8.466], [5.069, 10.509, 3.175], [3.317, 6.404, 10.366], [10.562, 1.897, 5.807], [0.139, 9.228, 6.82], [8.823, 9.075, 10.431], [1.907, 7.632, 4.358], [8.76, 2.822, 8.472]]}}, "run_times": ["melt and quench on the learned potential PET-MAD-S 1.6 (with VASP's single points, to correct its pressure), 6 runs (100 to 104 atoms): 6,775 to 10,034 s each on 4 vCPUs (AMD EPYC).", "r²SCAN+rVV10 relaxation in VASP, 6 runs (100 to 104 atoms): 358 to 2,005 s each on 16 vCPUs (AMD EPYC, Intel Xeon).", "r²SCAN response to a field in VASP, 4 runs (100 to 104 atoms): 1,568 to 3,966 s each on 16 vCPUs (AMD EPYC).", "r²SCAN+rVV10 force constants in VASP, 4 runs (100 to 104 atoms): 553 to 1,388 s each on 16 vCPUs (AMD EPYC, Intel Xeon).", "r²SCAN+rVV10 elastic constants in VASP, 6 runs (100 to 104 atoms): 1,004 to 1,915 s each on 16 vCPUs (AMD EPYC).", "HSE06 levels in VASP, 4 runs (100 to 104 atoms): 262 to 426 s each on 16 vCPUs (AMD EPYC, Intel Xeon).", "r²SCAN optical spectrum in VASP, 4 runs (100 to 104 atoms): 887 to 1,402 s each on 16 vCPUs (AMD EPYC)."]}